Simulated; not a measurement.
{"formula": "SrPdPtIn5", "space_group": "Imm2", "property": "electric field gradients and quadrupole couplings", "method": {"name": "r²SCAN", "program": "our DFT code", "known_error": "These runs use's own PAW data, which differ from the ground state's."}, "notes": ["The gradients are for atoms at rest. Vzz is the tensor's principal value of largest size. A coupling is the size of eQVzz/h, for the isotope's tabulated quadrupole moment Q (Stone, IAEA, INDC(NDS)-0833, 2021). A site's number counts its element's sites in the structure's order.", "Spin–orbit coupling is left out, which can move the gradients at and beside Pt and In. In our tests it moved some heavy elements' by next to nothing, and Bi's in Bi₂Se₃ by over half.", "We haven't compared a gradient at Pt with measurement, so the known error doesn't cover it."], "caution": "Some of these results are doubtful; see the notes after them.", "structure": {"cell": {"a": 4.363, "b": 8.051, "c": 10.76}, "sites": [["Sr", "2a", 0, 0, 0], ["Pd", "2b", 0, 0.5, 0.2386], ["Pt", "2b", 0, 0.5, 0.7499], ["In", "2b", 0, 0.5, 0.9955], ["In", "4d", 0, 0.1941, 0.647], ["In", "4d", 0, 0.1955, 0.3413]], "relaxed_in": "r²SCAN", "starting_structure": "a calculated one from the Open Quantum Materials Database"}, "values": {"sites": {"Sr": {"Vzz_1e21_V_per_m2": 6.07, "asymmetry": 0.23, "isotope": "87Sr", "quadrupole_coupling_size_MHz": 44.8, "highest_NQR_line_MHz": 7.43}, "Pd": {"Vzz_1e21_V_per_m2": 1.55, "asymmetry": 0.53, "isotope": "105Pd", "quadrupole_coupling_size_MHz": 24.8, "highest_NQR_line_MHz": 7.09}, "Pt": {"Vzz_1e21_V_per_m2": 4.82, "asymmetry": 0.32, "Vzz_axis": "along a"}, "In1": {"Vzz_1e21_V_per_m2": -20.8, "asymmetry": 0.18, "isotope": "115In", "quadrupole_coupling_size_MHz": 388, "highest_NQR_line_MHz": 64.4}, "In2": {"Vzz_1e21_V_per_m2": -9.26, "asymmetry": 0.46, "isotope": "115In", "quadrupole_coupling_size_MHz": 173, "highest_NQR_line_MHz": 28.3}, "In3": {"Vzz_1e21_V_per_m2": -8.37, "asymmetry": 0.6, "isotope": "115In", "quadrupole_coupling_size_MHz": 156, "highest_NQR_line_MHz": 25.3}}}, "ground_state": {"method": "r²SCAN", "program": "our DFT code", "energy_above_hull_meV_per_atom": 26, "magnetic_order": "none"}, "notes_on_the_results": {"notes": ["By Löwdin's projections in our DFT code, Pt's d orbitals hold 9.11 electrons, and dxy + dx²−y² − (dxz + dyz)/2 − dz² is −0.03, with z along the axis of Vzz. These counts move charge from anions to cations, so they compare only between sites with like neighbours, and to about 0.03 electron. A positive imbalance makes Vzz more positive, but uneven p orbitals, which aren't counted, often outweigh it.", "The gradient at Pd and Pt is what is left of large parts that cancel. In our repeats of gradients over 0.3 × 10²¹ V/m² that passed our other checks, our DFT code's and VASP's sizes differed by over a quarter at 3 of 36 sites of Pd.", "At Sr, Pd, In1, In2 and In3, a coarser mesh of k-points may change the gradient by up to a quarter, or by 0.04 × 10²¹ V/m² where it is small."]}, "run_times": {"this_property": ["Our DFT code, r²SCAN single point with electric field gradients (8 atoms, 2,160 k-points): 2.3 min on 4 vCPUs (Intel Xeon).", "Our DFT code, r²SCAN single point with electric field gradients on a coarser k-mesh as a check (8 atoms, 1,080 k-points): 76 s on 4 vCPUs (Intel Xeon).", "Our DFT code, r²SCAN single point (8 atoms, 540 k-points): 60 s on 4 vCPUs (AMD EPYC).", "Together these used 18 vCPU-minutes."]}}